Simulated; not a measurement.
{"material": "amorphous Nb₄₈Hf₃₀Ta₁₄Ti₈ oxide", "family": "optical oxide films and glasses", "design": {"base": "Nb", "second": "Ti", "second_percent": 8, "third": "Ta", "third_percent": 14, "fourth": "Hf", "fourth_percent": 30}, "nominal_atomic_percent": {"Hf": 9.06, "Nb": 14.5, "O": 69.79, "Ta": 4.23, "Ti": 2.42}, "method": "One cell of this glass, which learned potentials quenched from the melt and DFT then relaxed. One cell's values scatter about the glass's. Springs kept the hot anions from pairing. So fast a quench leaves more disorder than a real glass has, and the composition may really crystallise or unmix. VASP then calculated the cells in r²SCAN+rVV10 at one k-point, without spin. A cell counts as relaxed if no force is over 0.15 eV/Å. A learned potential proposes how the ions follow a strain or a field, and directions in which it slides are pinned. That can leave one cell's modulus a fifth too high. The moduli are Voigt's averages, an upper bound. Neighbours are counted within 1.32 times the cation's usual distance to its three nearest anions, and their means are over the cations. The mean bond length averages each kind of bond's median. The formation energy is from the elements' crystals and molecules, whose runs had their own cutoff and k-meshes, with no correction. The electrons' responses are plain r²SCAN's. The spectrum is of independent electrons on a finer mesh, with the empty bands raised by HSE06's shift. Tauc's line is fitted where α is 30,000 to 200,000 per cm, and no gap is given where it ends well below the cells' lowest transitions. The index is at 633 nm, from ε∞ in a finite field, with that spectrum's dispersion.", "check_against_measurements": {"summary": "Against measurements on dense films and bulk glasses of oxides and oxynitrides, this method's mean error, and its root-mean-square error in a change, were: density 1% low and 5% (45 cases); Young's modulus 18% low and 21% (29 cases); index 1% high and 3% (34 cases); dielectric constant κ 3% low and 37% (76 cases); Tauc gap 13% low and 23% (31 cases, and 1 with no value). Over amorphous materials of all sorts, they were 1% high and 2% for 50 bond lengths, and 1% high and 13% for 53 coordination numbers. No formation energy or thermal conductivity was compared.", "properties": {"density": {"bar": "met", "least_change_taken_as_resolved": "12%"}, "Young's modulus": {"bar": "missed, with an error in a change of 21% (23% among films), against a bar of 11% and 64% for predicting no change", "least_change_taken_as_resolved": "26%"}, "refractive index": {"bar": "missed, with an error in a change of 4.1% among films, against a bar of 3.5% and 19% for predicting no change", "least_change_taken_as_resolved": "7%"}, "dielectric constant κ": {"bar": "missed, with an error in a change of 37% (45% among films), against a bar of 15% and 90% for predicting no change", "least_change_taken_as_resolved": "57%"}, "Tauc gap": {"bar": "missed, with an error in a change of 23%, against a bar of 9% and 39% for predicting no change", "least_change_taken_as_resolved": "26%"}, "mean bond length": {"bar": "missed, with an error in a change of 2.7% among films, against a bar of 2% and 22% for predicting no change", "least_change_taken_as_resolved": "4%"}, "mean coordination number": {"bar": "missed, with an error in a change of 13% (15% among films), against a bar of 10% and 69% for predicting no change", "least_change_taken_as_resolved": "17%"}}}, "atoms_in_the_cell": {"Hf": 9, "Nb": 15, "O": 72, "Ta": 5, "Ti": 2}, "density_g_per_cm3": 5.721, "youngs_modulus_gpa": 62.497, "mean_coordination": 5.71, "mean_bond_length_angstrom": 2.001, "formation_energy_ev_per_atom": -3.09, "static_dielectric_constant": 15.897, "refractive_index": 2.058, "tauc_gap_ev": 4.43, "bulk_modulus_gpa": 48.668, "shear_modulus_gpa": 24.299, "electronic_dielectric_constant": 4.052, "hse06_gap_between_levels_at_gamma_ev": 4.428, "failures": [], "structure_from_the_learned_potential": {"cubic_cell_side_angstrom": 11.583, "positions_angstrom": {"Hf": [[5.995, 5.741, 0.55], [7.797, 2.364, 0.742], [10.821, 10.568, 8.651], [7.347, 10.79, 6.727], [6.289, 2.575, 6.662], [3.786, 6.501, 8.823], [5.701, 11.571, 9.56], [10.165, 9.368, 5.674], [0.935, 0.246, 3.345]], "Nb": [[9.966, 1.701, 7.414], [0.09, 3.377, 5.343], [6.778, 8.127, 4.822], [10.001, 6.405, 4.471], [9.726, 7.326, 9.351], [9.409, 5.597, 1.139], [5.062, 2.323, 3.649], [1.362, 10.901, 6.326], [3.309, 4.697, 5.741], [4.754, 1.917, 0.51], [1.282, 8.15, 10.977], [1.878, 3.262, 2.684], [4.276, 7.241, 3.43], [7.868, 4.361, 9.172], [8.852, 0.89, 4.27]], "O": [[7.459, 1.015, 5.543], [8.161, 8.979, 6.059], [2.507, 11.315, 4.766], [4.784, 9.664, 9.625], [11.163, 3.109, 7.234], [4.905, 5.93, 2.217], [8.244, 8.157, 10.256], [4.372, 5.601, 10.73], [3.487, 3.542, 4.004], [10.974, 10.999, 2.339], [0.02, 7.607, 9.691], [10.162, 0.921, 9.055], [1.597, 4.235, 6.204], [6.771, 10.301, 11.013], [0.221, 9.519, 6.974], [0.76, 4.345, 3.714], [8.389, 2.677, 7.462], [6.069, 1.686, 2.064], [0.005, 10.803, 4.877], [4.844, 0.977, 4.811], [3.702, 0.282, 9.301], [9.994, 6.236, 11.108], [1.849, 4.28, 1.138], [0.49, 0.517, 7.375], [3.109, 6.082, 4.294], [10.527, 8.476, 3.808], [8.959, 9.264, 1.437], [3.605, 2.16, 2.084], [10.021, 10.164, 10.44], [10.218, 1.807, 5.262], [0.224, 8.612, 0.868], [6.151, 8.334, 3.152], [2.694, 8.063, 9.207], [10.185, 4.614, 5.022], [4.316, 0.063, 0.324], [6.979, 10.133, 8.54], [2.058, 10.754, 2.113], [7.73, 6.214, 1.47], [7.145, 5.501, 10.375], [2.887, 10.191, 7.281], [3.669, 8.865, 4.495], [5.484, 6.929, 5.186], [10.475, 6.187, 2.563], [2.705, 9.549, 11.252], [6.304, 3.258, 4.652], [1.112, 1.974, 4.578], [0.881, 1.844, 2.082], [9.462, 11.204, 6.93], [3.554, 2.977, 11.067], [8.537, 1.72, 2.713], [8.623, 0.546, 0.378], [6.366, 3.989, 8.122], [2.288, 5.0, 9.309], [4.71, 10.696, 2.823], [1.968, 6.564, 11.517], [8.208, 6.777, 4.46], [8.971, 10.66, 4.245], [6.078, 3.683, 0.647], [8.336, 3.065, 10.365], [3.605, 8.306, 1.931], [1.04, 10.26, 9.519], [6.124, 0.827, 7.728], [10.554, 7.322, 5.947], [9.779, 8.782, 8.177], [9.162, 5.755, 8.489], [5.77, 7.72, 11.462], [4.415, 3.401, 6.498], [5.643, 7.281, 8.665], [5.912, 9.962, 5.509], [3.601, 6.073, 6.957], [6.224, 1.472, 10.857], [9.183, 3.776, 1.184]], "Ta": [[3.571, 10.123, 1.378], [2.744, 4.733, 11.042], [2.927, 10.164, 9.193], [8.574, 10.363, 11.553], [6.351, 8.477, 9.911]], "Ti": [[10.635, 9.285, 2.17], [4.286, 10.514, 4.562]]}}, "structure_relaxed_by_dft": {"cubic_cell_side_angstrom": 11.435, "positions_angstrom": {"Hf": [[5.889, 5.781, 0.445], [7.88, 2.165, 0.808], [10.644, 10.479, 8.563], [7.16, 10.624, 6.639], [6.1, 2.499, 6.637], [3.736, 6.402, 8.492], [5.678, 11.399, 9.563], [9.886, 9.177, 5.756], [0.745, 0.208, 3.12]], "Nb": [[9.692, 1.777, 7.526], [0.114, 3.26, 5.592], [6.685, 8.03, 4.729], [9.95, 6.361, 4.422], [9.665, 7.164, 9.163], [9.307, 5.487, 1.113], [5.163, 2.199, 3.648], [1.13, 11.22, 6.118], [3.059, 4.584, 5.527], [4.833, 2.066, 0.427], [1.361, 8.138, 10.683], [2.137, 3.32, 2.569], [4.172, 7.207, 3.304], [7.685, 4.288, 9.05], [8.958, 0.592, 4.432]], "O": [[7.414, 0.971, 5.517], [7.903, 8.668, 6.229], [2.179, 10.996, 4.419], [4.752, 9.541, 9.244], [10.845, 3.229, 7.456], [4.695, 5.903, 2.022], [8.196, 8.049, 10.101], [4.389, 5.452, 10.373], [3.753, 3.585, 3.817], [10.829, 10.497, 2.184], [0.097, 7.375, 9.473], [9.708, 0.818, 9.103], [1.565, 4.046, 6.549], [6.695, 10.071, 10.951], [0.214, 9.671, 6.712], [1.329, 4.086, 4.1], [8.105, 2.779, 7.435], [6.209, 1.679, 2.053], [10.932, 11.048, 4.728], [4.743, 1.006, 4.963], [3.676, 0.337, 9.231], [9.853, 6.051, 10.897], [1.83, 4.385, 1.104], [0.249, 0.697, 7.495], [2.97, 6.056, 4.1], [10.575, 8.338, 3.942], [8.863, 8.814, 1.432], [3.651, 2.075, 2.029], [10.023, 9.878, 10.38], [9.964, 1.936, 5.509], [0.342, 8.362, 0.773], [6.039, 8.32, 3.054], [2.716, 8.033, 8.81], [10.331, 4.544, 4.8], [4.512, 0.089, 0.226], [7.023, 10.018, 8.541], [1.993, 10.939, 1.732], [7.624, 6.091, 1.422], [7.056, 5.566, 10.178], [2.752, 10.566, 6.968], [3.547, 8.732, 4.492], [5.408, 6.794, 5.012], [10.378, 6.353, 2.417], [2.801, 9.501, 10.957], [6.341, 3.174, 4.631], [1.026, 1.644, 5.054], [0.841, 2.034, 2.335], [9.255, 11.054, 6.872], [3.485, 2.925, 10.882], [8.758, 1.398, 2.851], [8.63, 0.357, 0.455], [6.06, 3.85, 8.206], [2.189, 4.985, 9.072], [4.493, 10.704, 2.888], [2.197, 6.607, 11.221], [8.156, 6.704, 4.322], [8.49, 10.196, 4.41], [5.953, 3.667, 0.599], [8.295, 3.128, 10.331], [3.453, 8.365, 1.907], [1.043, 10.03, 9.338], [6.004, 0.748, 7.676], [10.345, 7.132, 6.019], [9.748, 8.686, 8.015], [8.997, 5.663, 8.291], [5.576, 7.686, 11.198], [4.281, 3.424, 6.325], [5.608, 7.163, 8.369], [5.728, 9.785, 5.479], [3.444, 6.03, 6.639], [6.349, 1.488, 10.742], [9.148, 3.659, 1.354]], "Ta": [[3.56, 10.159, 1.267], [2.72, 4.731, 10.777], [2.919, 10.111, 8.872], [8.521, 10.002, 0.007], [6.309, 8.345, 9.63]], "Ti": [[10.554, 8.765, 2.13], [4.065, 10.384, 4.613]]}}, "run_times": ["melt and quench on the learned potential PET-MAD-S 1.6 (with VASP's single points, to correct its pressure), 6 runs (96 to 103 atoms): 5,033 to 9,786 s each on 4 vCPUs (AMD EPYC).", "r²SCAN+rVV10 relaxation in VASP, 6 runs (96 to 103 atoms): 759 to 3,354 s each on 16 vCPUs (AMD EPYC, Intel Xeon).", "r²SCAN response to a field in VASP, 4 runs (96 to 103 atoms): 2,260 to 4,670 s each on 16 vCPUs (AMD EPYC, Intel Xeon).", "r²SCAN+rVV10 force constants in VASP, 4 runs (96 to 103 atoms): 520 to 2,391 s each on 16 vCPUs (AMD EPYC, Intel Xeon).", "r²SCAN+rVV10 elastic constants in VASP, 5 runs (96 to 103 atoms): 941 to 2,100 s each on 16 vCPUs (AMD EPYC, Intel Xeon).", "HSE06 levels in VASP, 4 runs (96 to 103 atoms): 150 to 534 s each on 16 vCPUs (AMD EPYC, Intel Xeon).", "r²SCAN optical spectrum in VASP, 4 runs (96 to 103 atoms): 590 to 1,014 s each on 16 vCPUs (AMD EPYC).", "r²SCAN response to a field in VASP (again, by damped steps, as the Born charges had missed their sum rule) (103 atoms): 6,257 s on 16 vCPUs (AMD EPYC).", "r²SCAN+rVV10 elastic constants in VASP, with no result: 2,054 s on 16 vCPUs (AMD EPYC)."]}